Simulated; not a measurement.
{"formula": "Y2NI3", "space_group": "C2/m", "property": "relaxed structure and formation energy", "method": {"name": "r²SCAN+rVV10", "program": "our DFT code", "known_error": "On layered crystals in our tests, it missed measured formation enthalpies by 0.08 eV per atom and volumes by 1.9% on average. Its competing phases and elements may have used any of our builds. Put on one zero, their energies agreed within 0.13 meV per atom in nine of ten, but about one magnetic run in fifty ended in another state."}, "notes": ["The values with spin–orbit coupling rest on a further run, with no atom moved. All the others leave it out. In our tests on six compounds, our DFT code and VASP differed by 0.01 eV per atom on average in the coupling's effect on the formation energy.", "The hull is built from a list of measured and predicted phases of these elements, in the same method. Most of those were relaxed by a learned potential and then loosely by DFT, which in a few left the potential's cell as it was.", "In our tests the cohesive energies of 22 transition metals missed by 0.4 eV per atom on average, and a compound carries its elements' errors in proportion.", "A label such as Y1 counts that element's sites, in the structure's order.", "The formation energy is relative to hcp Y (ferromagnetic in r²SCAN+rVV10, unlike the real metal; the moments lower that metal by about 40 meV per Y atom), N₂ molecules and solid I₂.", "Our list of phases has no other structure of this formula, so none was compared.", "The gap of a halide in r²SCAN+rVV10 is typically 25 to 35% too narrow, by our tests.", "With spin–orbit coupling a gap in r²SCAN+rVV10 is usually too narrow, so it needn't be nearer the real one than the gap without."], "structure": {"cell": {"a": 18.703, "b": 3.962, "c": 11.839, "beta": 122.81}, "sites": [["Y", "4i", 0.0715, 0, 0.4585], ["Y", "4i", 0.3722, 0, 0.2269], ["N", "4i", 0.0703, 0, 0.6483], ["I", "4i", 0.1647, 0, 0.0123], ["I", "4i", 0.2793, 0, 0.3826], ["I", "4i", 0.4546, 0, 0.7633]], "relaxed_in": "r²SCAN+rVV10", "before_relaxation": {"source": "a calculated one from the Alexandria database", "space_group": "C2/m", "cell": {"a": 20.679, "b": 3.999, "c": 12.772, "beta": 127.57}, "sites": [["Y", "4i", 0.0654, 0, 0.4648], ["Y", "4i", 0.3705, 0, 0.2286], ["N", "4i", 0.0716, 0, 0.6481], ["I", "4i", 0.1714, 0, 0.0059], ["I", "4i", 0.2889, 0, 0.3765], ["I", "4i", 0.4677, 0, 0.7506]]}}, "values": {"formation_energy_eV_per_atom": -1.716, "energy_above_hull_meV_per_atom": 45, "cohesive_energy_eV_per_atom": 4.69, "band_gap_eV": 1.42, "gap_is_direct": false, "least_direct_gap_eV": 1.46, "density_g_per_cm3": 5.16, "volume_Å3_per_atom": 30.72, "magnetic_order": "none", "formation_energy_with_spin_orbit_eV_per_atom": -1.703, "band_gap_with_spin_orbit_eV": 1.25, "least_direct_gap_with_spin_orbit_eV": 1.3, "dimensions_of_bonding": 2, "is_polar": false, "nearest_neighbours_Å": {"Y–N": 2.23, "Y–I": 3.09}, "neighbours": {"Y1": "2 N at 2.23 and 2.26 Å (85° apart) and 4 I (2 at 3.09 and 2 at 3.11 Å) [YN₂I₄ trigonal prism]", "Y2": "2 N at 2.35 Å (115° apart) and 5 I at 3.14 to 3.29 Å", "N": "4 Y (1 at 2.23, 1 at 2.26 and 2 at 2.35 Å)", "I1": "3 Y (2 at 3.21 and 1 at 3.29 Å)", "I2": "3 Y (2 at 3.09 and 1 at 3.14 Å)", "I3": "3 Y (2 at 3.11 and 1 at 3.18 Å)"}, "shortest_distances_of_other_pairs_Å": {"Y–Y": 3.31}, "lowest_mixture_of_other_formulas": [{"formula": "YI3", "space_group": "R-3", "share_of_atoms": 0.667, "formation_energy_eV_per_atom": -1.624, "structure_is_from": "the Materials Project"}, {"formula": "YN", "space_group": "Fm-3m", "share_of_atoms": 0.333, "formation_energy_eV_per_atom": -2.035, "structure_is_from": "the Materials Project"}], "energy_above_that_mixture_meV_per_atom": 45}, "notes_on_the_results": {"notes": ["DFT reaches this structure both by itself and after a learned potential has taken the relaxation's first steps. No distortion of lower symmetry was looked for, except any that an order of spins or orbitals brings, so the crystal may be unstable against one.", "Through its 2 N and 4 I, Y1 shares edges with 7 Y. Through its 2 N and 5 I, Y2 shares edges with 8 Y.", "The strongest bonds, judged by their lengths, form layers, and the shortest contact between those is I–I at 4.02 Å.", "No moments survive from a start with parallel spins.", "The band gap is indirect, from the zone-boundary point k = (0, 0, 0.5) to the zone-boundary point k = (1, 0, 0). The least direct gap lies at the zone-boundary point k = (1, 0, 0). Here k is in the reciprocal axes of the conventional cell."]}, "run_times": {"relaxation_and_ground_state": ["The learned potential PET-MAD, first guess at the structure, which DFT may not use (12 atoms): 15 s on 4 vCPUs (AMD EPYC).", "Our DFT code, r²SCAN+rVV10 single point, 3 runs (12 atoms, 24 k-points): from 8 s to 34 s (spin-polarised) on 4 vCPUs (Intel Xeon), summing to 73 s.", "Our DFT code, r²SCAN+rVV10 relaxation, 4 runs (12 atoms): from 10 s (24 k-points, 6 steps) to 26 s (120 k-points, 2 steps) on 16 vCPUs (Intel Xeon), summing to 58 s.", "Our DFT code, r²SCAN+rVV10 single point with band energies (12 atoms, 24 k-points, bands at 66 k-points): 15 s on 16 vCPUs (Intel Xeon).", "Our DFT code, r²SCAN+rVV10 single point with band energies (12 atoms, 24 k-points, bands at 21 k-points): 17 s on 4 vCPUs (Intel Xeon).", "Our DFT code, r²SCAN+rVV10+SOC single point with band energies, 2 runs (12 atoms, 24 k-points): 20 s (bands at 10 k-points) and 24 s (with a search for the band edges over many further k-points) on 16 vCPUs (Intel Xeon).", "Together these used 38 vCPU-minutes."]}}